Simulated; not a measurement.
{"formula": "SrBi2Ta2O9", "space_group": "Cmc2_1", "property": "a dopant's or impurity's charge states, levels and formation energy", "of": {"defect": "Er on Bi's site"}, "series": ["Guests on Bi's site in SrBi2Ta2O9 (Cmc2_1)", "Er on Bi's site in different crystals"], "results": {"r²SCAN": {"method": {"name": "r²SCAN supercell at one k-point, searched from several starting structures in PBEsol, corrected for its size, and set against HSE06's band edges, with the energies of the states that are stable or nearly so from a larger supercell of 252 atoms, with the 4f electrons of Er held in the core, as many as Er³⁺ has", "program": "VASP 6.6.1 for the supercells and the alignment of the band edges, and our DFT code for the host's permittivities, gap in HSE06 and competing phases, with our own scripts for the search, the relaxations and the size correction", "known_error": "As it's run here, against 16 measured levels of s and p elements on a site (12 in Si or Ge), this method was 0.09 eV off on average, or 7% of the gap (34% at worst), where guessing mid-gap is 31% off. That passed our mark. It gave no value for 2 more. The tests of the method as it's run here weren't blind: the calculation, and our rules for which values count, were refined after results on those cases had been seen, though nothing was fitted to them. Any level at which the 4f shell of Er gains or loses an electron is missing, and so is any charge that needs one. Formation energies were checked only for 8 interstitial 3d metals in Si, and were 0.43 eV (16%) from measured ones on average, and mostly too low.", "formation_energies": "They are VASP's, all raised by 0.23 eV, which is our DFT code's difference from it on single points at a charge of 0, each with its own elements. That is because VASP's PAW files here are lighter. At a charge of +4 the shifted energy still lies about 0.17 eV above our DFT code's."}, "values": {"host_band_gap_in_HSE06_eV": 3.77, "stable_charges": [4, 0], "transition_levels": [{"charges": "+4/0", "above_valence_band_eV": 0.83, "below_conduction_band_eV": 2.94}], "formation_energy_with_fermi_level_at_valence_band_top_eV": {"+4": -9.08, "+3": -8.09, "+2": -7.28, "0": -5.76}, "formation_energy_with_fermi_level_in_mid_gap_eV": -5.76, "growth_for_these_energies": {"chemical_potentials_from_elements_at_0_K_eV": {"Er": 0.0, "Bi": 0.0}}, "further_charges_may_be_stable": true}, "bader_charges": {"method": "Bader's partition of r²SCAN's density in our DFT code, on VASP's structures and spins, in units of e. They are usually much smaller than formal charges.", "by_the_cell's_charge": {"+4": {"guest": 2.25, "atom_that_it_replaces": 1.98, "nearest_neighbours": [{"element": "O", "count": 7, "mean_charge": -1.04, "in_the_perfect_crystal": -1.25}]}, "0": {"guest": 2.24, "atom_that_it_replaces": 1.98, "nearest_neighbours": [{"element": "O", "count": 6, "mean_charge": -1.27, "in_the_perfect_crystal": -1.23}]}}}, "second_code": {"method": "Our DFT code repeated the stable states in r²SCAN as single points on VASP's structures and spins, with its own PAW files and its own energies of the elements. It then searched each for a lower electronic state, with the spin free and the atoms held. The structures, the band edges, any change in a larger supercell and any hydrogen-like estimate are taken from the first calculation, so those aren't checked.", "levels_above_valence_band": {"(+4/0)": {"VASP_eV": 0.83, "dft_eV": 0.87, "difference_as_percent_of_the_gap": 1.1}}, "formation_energy_from_the_elements_in_mid_gap": {"VASP_eV": -5.99, "dft_eV": -5.76, "difference_as_percent": 3.9}, "search_by_charge": {"+4": "It found no state more than 0.05 eV lower.", "0": "It found no state more than 0.05 eV lower."}}}, "HSE06": {"method": {"name": "HSE06 supercell at one k-point, with the atoms relaxed from where r²SCAN left them after a search in PBEsol, and corrected for its size, with r²SCAN's changes of energy in a larger supercell of 252 atoms, with the 4f electrons of Er held in the core, as many as Er³⁺ has", "program": "Our DFT code, after the semilocal runs in VASP 6.6.1, with our own scripts for the search, the relaxations and the size correction", "known_error": "As it's run here, against 18 measured levels of s and p elements on a site (13 in Si or Ge), this method was 0.08 eV off on average, or 9% of the gap (36% at worst), and mostly too high, where guessing mid-gap is 32% off. That passed our mark. The tests of the method as it's run here weren't blind: the calculation, and our rules for which values count, were refined after results on those cases had been seen, though nothing was fitted to them. Any level at which the 4f shell of Er gains or loses an electron is missing, and so is any charge that needs one."}, "values": {"host_band_gap_eV": 3.76, "stable_charges": [0], "further_charges_may_be_stable": true, "transition_levels": []}}, "DD-RSH-CAM": {"method": {"name": "DD-RSH-CAM supercell at one k-point, with the atoms relaxed from where r²SCAN left them after a search in PBEsol, and corrected for its size, with r²SCAN's changes of energy in a larger supercell of 252 atoms, with the 4f electrons of Er held in the core, as many as Er³⁺ has", "program": "Our DFT code, after the semilocal runs in VASP 6.6.1, with our own scripts for the search, the relaxations and the size correction", "known_error": "As it's run here, against 16 measured levels of s and p elements on a site (13 in Si or Ge), this method was 0.10 eV off on average, or 10% of the gap (42% at worst), and mostly too high, where guessing mid-gap is 31% off. That passed our mark. It gave no value for 2 more. The tests of the method as it's run here weren't blind: the calculation, and our rules for which values count, were refined after results on those cases had been seen, though nothing was fitted to them. Any level at which the 4f shell of Er gains or loses an electron is missing, and so is any charge that needs one."}, "values": {"stable_charges": null, "transition_levels": null}}}, "formation_energy_from_the_elements_in_mid_gap": {"about": "The guest comes from its element at 0 K, and any atom that it replaces returns to its own, so no compound limits their chemical potentials. The Fermi level is in the middle of HSE06's gap, and each method has its own lowest charge there. The elements have r²SCAN's structures and magnetic orders in each method, but for weak moments and moves worth under 0.05 eV, and any change that r²SCAN found in a larger supercell is added in each. Unless it's noted otherwise, the r²SCAN and rev-vdW-DF2 values are VASP's, shifted by our DFT code's difference from it on single points in r²SCAN. The HSE06 value comes from the same code and supercells as its levels, with no dispersion forces. The rev-vdW-DF2 value comes from single points in VASP on r²SCAN's structures and spins, at each charge within 0.5 eV of the lowest in r²SCAN. HSE06's and rev-vdW-DF2's formation energies haven't been checked against measurements. The shift of VASP's values is 0.23 eV upwards. The 4f electrons of Er are held in the core, in the metal too, which may move all these values alike by some tenths of an eV.", "r²SCAN": {"program": "VASP, shifted towards our DFT code", "charge": 0, "energy_eV": -5.76}, "HSE06": {"program": "our DFT code", "charge": 0, "energy_eV": -5.88, "by_charge_with_fermi_level_at_valence_band_top_eV": {"0": -5.88}}, "rev-vdW-DF2": {"program": "VASP, shifted towards our DFT code", "charge": 0, "energy_eV": -5.3}, "agreement": {"on_the_sign": "they agree", "spread_eV": 0.58, "spread_as_percent_of_the_mean_size": 10}}, "explaining_quantities": {"about": "These are for the first supercell, and the charges that came out stable, except those whose energy is only an estimate. Each functional relaxes from the last one's structure, and stops once it's predicted to gain under 8 meV more (16 in r²SCAN, after its first step), so distances may be a few hundredths of an Å off its own minimum, or still the last one's. One k-point can split bonds that should be equal, by as much as 6% for a soft centre in a narrow gap, and so a splitting of that size doesn't show a real distortion. A guest's move off its site may be false too. Orbitals are Kohn–Sham ones at the supercell's one k-point, which misses the band edges, and count from that functional's own valence-band top with no correction for the cell's charge, so they aren't transition levels. The nearest atoms needn't all be bonded.", "host_band_edges_on_r²SCAN's_structure_with_the_mean_potentials_aligned": {"r²SCAN": {"valence_band_top_eV": 0.0, "conduction_band_bottom_eV": 2.92}, "HSE06": {"valence_band_top_eV": -0.57, "conduction_band_bottom_eV": 3.2}}, "host_static_permittivity_in_r²SCAN_principal_values": [65.8, 75.7, 85.4], "r²SCAN": {"moments_and_shares": "within VASP's atomic spheres", "nearest_atoms_of_the_replaced_atom_Å": {"O": [2.18, 2.27, 2.32, 2.46, 2.53, 2.61]}, "by_charge": {"+4": {"nearest_atoms_Å": {"O": [2.19, 2.28, 2.33, 2.37, 2.37, 2.42, 2.42]}, "guest_off_its_site_Å": 1.0, "largest_move_of_a_host_atom_Å": 1.81, "the_cell's_moment_μB": 0, "highest_filled_orbital": {"eV": -0.01, "percent_on_the_guest": 2}, "lowest_empty_orbital": {"eV": 3.31, "percent_on_the_guest": 0}}, "0": {"no_atom_moved_in_this_functional": true, "nearest_atoms_Å": {"O": [2.14, 2.23, 2.25, 2.29, 2.35, 2.44]}, "guest_off_its_site_Å": 0.16, "largest_move_of_a_host_atom_Å": 0.24, "the_cell's_moment_μB": 0, "highest_filled_orbital": {"eV": -0.02, "percent_on_the_guest": 0}, "lowest_empty_orbital": {"eV": 3.25, "percent_on_the_guest": 0}}}}, "HSE06": {"moments_and_shares": "Hirshfeld's and Voronoi's, in our DFT code", "nearest_atoms_of_the_replaced_atom_Å": {"O": [2.13, 2.23, 2.31, 2.39, 2.55]}, "by_charge": {"+4": {"is_settled": false, "nearest_atoms_Å": {"O": [2.29, 2.34, 2.38, 2.4, 2.44, 2.45]}, "guest_off_its_site_Å": 1.01, "largest_move_of_a_host_atom_Å": 1.79, "the_cell's_moment_μB": 0, "highest_filled_orbital": {"eV": -0.07, "percent_on_the_guest": 1}, "lowest_empty_orbital": {"eV": 4.18, "percent_on_the_guest": 0}}, "0": {"nearest_atoms_Å": {"O": [2.18, 2.24, 2.25, 2.28, 2.38, 2.48]}, "guest_off_its_site_Å": 0.12, "largest_move_of_a_host_atom_Å": 0.23, "the_cell's_moment_μB": 0, "highest_filled_orbital": {"eV": -0.03, "percent_on_the_guest": 0}, "lowest_empty_orbital": {"eV": 4.12, "percent_on_the_guest": 0}}}}}, "structure": {"host": {"relaxed_in": "r²SCAN", "relaxed_by": "our DFT code", "cell": {"a": 25.143, "b": 5.553, "c": 5.558}, "sites": [["Sr", "4a", 0, 0.2478, 0], ["Bi", "8b", 0.1999, 0.2819, 0.0875], ["Ta", "8b", 0.0833, 0.2521, 0.4973], ["O", "4a", 0, 0.2068, 0.4833], ["O", "8b", 0.0675, 0.4914, 0.7453], ["O", "8b", 0.0836, 0.0127, 0.2263], ["O", "8b", 0.1567, 0.317, 0.4776], ["O", "8b", 0.2503, 0.0204, 0.2961]], "starting_structure": "a measured one from the Crystallography Open Database"}, "defect_in_r²SCAN": {"supercell_vectors_Å": [[0.0, 0.0, -11.117], [0.0, 11.105, -5.558], [12.571, -2.776, 0.0]], "the_16_nearest_atoms_from_the_guest_by_charge_Å": {"+4": [["O", 1.7, -0.71, 1.19], ["O", -0.51, 0.94, 2.02], ["O", -0.47, -2.21, -0.53], ["O", -2.22, -0.56, 0.62], ["O", -0.52, 2.18, -0.78], ["O", 0.86, 2.23, -0.36], ["O", 1.65, -0.79, -1.58], ["O", 1.65, 2.08, -1.6], ["O", -2.33, -0.82, -2.07], ["Ta", -2.42, -2.19, -0.53], ["Ta", -2.36, 0.66, 2.27], ["Bi", 3.0, -1.95, -0.01], ["O", -2.79, 2.12, 0.9], ["Bi", 0.55, -2.34, 2.79], ["O", -0.53, 1.01, -3.52], ["Bi", 0.51, -2.34, -2.86]], "0": [["O", 1.21, 1.27, 1.22], ["O", 1.07, -1.54, 1.21], ["O", 1.14, 1.09, -1.6], ["O", -1.22, 0.08, 1.93], ["O", -1.25, 1.9, -0.59], ["O", 0.98, -1.63, -1.54], ["O", 3.44, -0.63, -0.59], ["O", -3.12, -1.6, 0.74], ["O", -1.23, 0.13, -3.37], ["Bi", -0.07, 2.39, 2.72], ["Bi", 2.41, 2.73, -0.01], ["Bi", 2.32, -0.4, -2.78], ["Bi", -0.13, 2.35, -2.79], ["Bi", 2.36, -0.41, 2.77], ["Bi", 2.34, -2.81, 0.01], ["O", -1.22, -3.42, -0.58]]}}}, "notes": {"on all the methods": ["Charges from +4 to −2 were calculated, in a supercell of 112 atoms whose images lie 11.1 Å apart. There, at one mean-value k-point, away from Γ, VASP relaxed 92 defect structures with PBEsol, and then, with r²SCAN, the best at each charge that the defect held. A relaxation stops, often at its first step in the second functional, once it is predicted to gain under 4 meV more in the first or 8 meV in the second (16 after its first step), and that gain is counted. One that runs out of steps may have up to 50 meV left. The size correction (after Kumagai and Oba) uses a static permittivity of 66 to 85 by axis. Of the structures in PBEsol, 40 began from random distortions, at charges of +4, +3, +2 and 0, and six of these came to no usable end. Where PBEsol left other forms near the best there, the lowest few were relaxed in r²SCAN too. Last, six in PBEsol began from the best structure of a nearby charge. That stage found no clearly lower state that is counted.", "An electron that might trap itself beside it wasn't sought.", "Every value leaves out spin–orbit coupling, which in r²SCAN narrows the host's gap by 0.02 eV (1%).", "The host was relaxed with its symmetry kept. On a coarser k-mesh that both codes took, VASP's gap with the supercell's PAW files differs from our DFT code's in HSE06 by −0.061 eV (−1.6%), and in DD-RSH-CAM by −0.062 eV (−1.4%). The conduction-band bottom is set by our DFT code's gap, so depths below it from VASP's cells would change by as much against VASP's own.", "DD-RSH-CAM's share of exact exchange comes from the electronic permittivity in r²SCAN, and wasn't made self-consistent. Fitted to the screening in the random-phase approximation on r²SCAN's bands, its inverse range is 1.40 Å⁻¹.", "The search can still miss a lower structure. In 91 settled defects of a random sample, twelve further random starting structures at each charge that they held lowered the least energy at some Fermi level by over 0.1 eV in 11, in r²SCAN's first supercell. The median of those falls was 0.4 eV (17% of the gap), and the largest 1.9 eV. Counting unstable charges too, 27 of 424 states fell by over 0.1 eV. This record's values include no such further random structures.", "To scale any error here, 0.1 eV is 2.7% of this crystal's gap in HSE06. The tests and other runs of ours that the methods' notes cite mostly used earlier builds of the programs."], "on r²SCAN": ["Aligned by the mean electrostatic potential, HSE06's valence-band top lies 0.57 eV below r²SCAN's, and its conduction-band bottom 0.28 eV above r²SCAN's, whose gap is 2.92 eV with the supercell's settings. Unless it is said below, a deep level stays put while those edges move, so its depth changes by that edge's shift.", "With r²SCAN, VASP also relaxed the states that are stable or nearly so in a larger supercell, of 252 atoms whose images lie 15.1 Å apart, and corrected them likewise. That changed their energies by +0.11 eV at +4, +0.05 eV at +3, 0.00 eV at +2, 0.00 eV at +1 with the hole trapped and 0.00 eV at 0. The results include those changes, while the structures and the relaxation that follows a capture are the first cell's. Any other charge takes the change of the nearest one that was repeated without a trapped carrier. Counting from the valence-band top, the first cell alone gave (+4/0) at 0.86 eV.", "The level (+4/0) takes more than one electron at once (negative U), and there the charge +3 lies 0.16 eV higher, +2 lies 0.14 eV higher and +1 lies 0.30 eV higher with its hole self-trapped (and its self-interaction taken out).", "At a charge of 0, it has 6 O at 2.14 to 2.44 Å, where Bi had 5 O at 2.16 to 2.55 Å. At a charge of +4, it has 7 O at 2.19 to 2.42 Å, where Bi had 5 O at 2.16 to 2.55 Å (of which 1 O is now 3.10 Å away), and lies 1.0 Å off the site, and one O atom has moved 1.8 Å off its site, and two O have formed a bond of 1.45 Å.", "At a charge of +2 it or the atoms near it can rearrange, but the best such structure that was found misses being stable by 0.14 eV where it comes nearest: it has 6 O at 2.14 to 2.47 Å, where Bi had 6 O at 2.16 to 2.65 Å, and lies 0.3 Å off the site, and one O atom has moved 1.2 Å off its site, and two O have formed a bond of 1.49 Å.", "At a charge of +4 the defect can capture an electron from the conduction-band bottom, which frees 2.78 eV. Its luminescence isn't settled, since with the atoms held the charge of +3 didn't stay on the defect, so these numbers are only for information. The atoms then move, by 8.8 amu^½ Å in mass-weighted distance, and give 2.91 eV to phonons, which is more than that, so it gives off no light. Of that relaxation, 0.14 eV is the correction for the cell's size, mostly for the ions' polarisation beyond it. The motion and its forces are only those within the cell. By the forces that set off that motion, the phonons' mean energy is 9 meV, and so the Huang–Rhys factor is 318. The two states' parabolas cross 0.00 eV up, which is the classical barrier to capture without light. Any error in HSE06's gap passes into these energies. This capture is at the level (+4/+3), 0.99 eV above the valence-band top and 2.78 eV below the conduction-band bottom. That isn't among the levels above, since the state at a charge of +3 misses being stable by 0.16 eV where it comes nearest. In that state, with one unpaired electron and 77% of the atoms' spin on two O, it has 6 O at 2.18 to 2.46 Å, where Bi had 6 O at 2.16 to 2.65 Å (of which 2 O are now 2.87 to 3.10 Å away), and lies 0.9 Å off the site, and one O atom has moved 1.4 Å off its site, and two O have formed a bond of 1.36 Å.", "The 4f electrons of Er are held in the core, so any band edge, level or trapping that they would bring is left out.", "With the Fermi level at the valence-band top, the formation energy is −6.29 eV at a charge of +1. By these runs that charge is never stable.", "By this method, but for the move of the valence-band top to HSE06's, the last hole at a charge of +4 is bound hardly more deeply, if at all, than one that traps itself in the perfect crystal, which gains 0.61 eV with its self-interaction avoided. So it may belong or pass to the host, and that charge may not be stable. In such a compound of Bi and Ta, HSE06's gap may be too wide as well as too narrow, and the levels' depths err with it. The edges' error also passes into the formation energies of charged states, and of those with a shallow or localised carrier.", "The search didn't go past a charge of +4, at which two O are bonded to each other. Such a state can often take a further hole, so a higher charge may be stable.", "At a charge of +4, some of the holes are in a bond between the host's own O atoms. In r²SCAN the lowest such bond that we found in the perfect crystal, calculated likewise, has its own level (+2/0) 0.75 eV above the valence-band top. To move two of the defect's holes into one far away would cost 0.30 eV at +4. The perfect crystal wasn't tried with several such bonds, which may attract each other, so a level at which a second one forms may still be the host's.", "The formation energies count from the elements at 0 K, and not from a real growth, since a compound that limits that is held out so that predictions can be checked on it. So they don't tell how readily the defect forms, and may be below zero.", "Between the charges +4 and 0 this Er's Bader charge changes by only 0.01 e, so the carriers that make that difference probably lie mostly on the host's atoms.", "This Er has no valence electron left to give once the defect's charge is 0, so at +4 the further holes are on the host's atoms.", "Only the nearest neighbours are listed, so longer bonds may be left out."], "on HSE06": ["Our DFT code then relaxed the perfect cell and five of the defect's structures in HSE06, on the same lattice. The perfect cell's atoms moved by up to 0.07 Å, which gained 0.29 eV, and the defect's structures were given the same moves beforehand. The valence-band top and the gap of 3.76 eV are HSE06's by our DFT code for the crystal's own cell, whose atoms were relaxed likewise, but on a k-mesh and with its symmetry kept. That narrowed the gap by 0.01 eV.", "At a charge of +4, some of the holes are in a bond between the host's own O atoms. In HSE06 the lowest such bond that we found in the perfect crystal, calculated likewise, has its own level (+2/0) 0.88 eV above the valence-band top. The defect's state in HSE06 lies only 0.06 eV lower than it would with such holes in such bonds far away, so they are taken as the host's, and that method counts no charge from +4 up. Whether a charge more positive than 0 is stable isn't known.", "At each structure's end our DFT code searched for a lower electronic state, with the net spin free. The atoms were held in that search, so it can miss a state that is lower only once they have moved. For the states that count it found none more than 0.03 eV lower.", "With r²SCAN, VASP also relaxed the states that are stable or nearly so in a larger supercell, of 252 atoms whose images lie 15.1 Å apart, and corrected them likewise. That changed their energies by +0.11 eV at +4, +0.05 eV at +3, 0.00 eV at +2, 0.00 eV at +1 and 0.00 eV at 0. HSE06 wasn't run in that cell, and its energies at those charges are given the same changes. Any other charge takes the change of the nearest one that was repeated without a trapped carrier. Where its own hole is spread and not trapped, that state takes the change of the one without it.", "As the Fermi level rises through the gap, the defect's charge seems to go from +4 to 0. (+4/0) isn't settled, and came out 0.90 eV above the valence-band top and 2.86 eV below the conduction-band bottom. It takes more than one electron at once (negative U), and there the charge +3 lies 0.09 eV higher, +2 lies 0.08 eV higher and +1 lies 0.45 eV higher. No negative state was found to be stable in the gap.", "Counting from the valence-band top, the study from r²SCAN's energies, in HSE06's gap of 3.77 eV on r²SCAN's structure, has (+4/0) at 0.83 eV.", "At a charge of 0, it has 6 O at 2.18 to 2.48 Å, where Bi had 5 O at 2.12 to 2.57 Å.", "At a charge of +2 it can rearrange, but the best such structure that was found misses being stable by 0.08 eV where it comes nearest: it has 6 O at 2.16 to 2.43 Å, where Bi had 5 O at 2.12 to 2.57 Å, and lies 0.3 Å off the site, and one O atom has moved 1.2 Å off its site, and two O have formed a bond of 1.44 Å.", "The defect's own relaxation in HSE06 gained 0.21 eV at +4, 0.19 eV at +3, 0.17 eV at +2, 0.07 eV at +1 and 0.09 eV at 0.", "The following capture's numbers are only for information, and aren't settled, since one of its two states isn't counted as stable. At a charge of +4 the defect can capture an electron from the conduction-band bottom, which frees 2.77 eV. Its luminescence isn't settled, since with the atoms held the charge of +3 didn't stay on the defect, so these numbers are only for information. The atoms then move, by 9.2 amu^½ Å in mass-weighted distance, and give 3.10 eV to phonons, which is more than that, so it gives off no light. Of that relaxation, 0.12 eV is the correction for the cell's size, mostly for the ions' polarisation beyond it. The motion and its forces are only those within the cell. By the forces that set off that motion, the phonons' mean energy is 10 meV, and so the Huang–Rhys factor is 313. The two states' parabolas cross 0.01 eV up, which is the classical barrier to capture without light. Any error in HSE06's gap passes into these energies. This capture is at the level (+4/+3), 0.99 eV above the valence-band top and 2.77 eV below the conduction-band bottom. That isn't among the levels above, since the state at a charge of +3 misses being stable by 0.09 eV where it comes nearest. In that state, with one unpaired electron and 88% of the atoms' spin on two O, it has 6 O at 2.19 to 2.50 Å, where Bi had 5 O at 2.12 to 2.57 Å (of which 2 O are now 2.99 to 3.06 Å away), and lies 0.9 Å off the site, and one O atom has moved 1.4 Å off its site, and two O have formed a bond of 1.30 Å.", "The 4f electrons of Er are held in the core, so any band edge, level or trapping that they would bring is left out.", "In such a compound of Bi and Ta, HSE06's gap may be too wide as well as too narrow, and the levels' depths err with it.", "This Er has no valence electron left to give once the defect's charge is 0, so at +4 the further holes are on the host's atoms.", "Only the nearest neighbours are listed, so longer bonds may be left out."], "on DD-RSH-CAM": ["Our DFT code then relaxed the perfect cell and five of the defect's structures in DD-RSH-CAM, on the same lattice. The perfect cell's atoms moved by up to 0.13 Å, which gained 1.06 eV, and the defect's structures were given the same moves beforehand. The valence-band top and the gap of 4.43 eV are DD-RSH-CAM's by our DFT code for the crystal's own cell, whose atoms were relaxed likewise, but on a k-mesh and with its symmetry kept. That narrowed the gap by 0.03 eV. DD-RSH-CAM's share of exact exchange falls from 100% at short range to 19% at long range, which is the inverse of the crystal's electronic permittivity, and is half way between at 0.3 Å. Where a band edge is made of d levels whose shell isn't full, DD-RSH-CAM's gap can be far too wide: by 1 to 3 eV in the monoxides from MnO to NiO (Liu et al., 2020, J. Phys.: Condens. Matter 32, 015502). In our tests it is 0.7 eV too wide in TiO₂, whose shell is empty, and in LiCoO₂, whose cobalt has no moment, it is 6.5 eV where HSE06 gives 4.2.", "At each structure's end our DFT code searched for a lower electronic state, with the net spin free. The atoms were held in that search, so it can miss a state that is lower only once they have moved. For the states that count it found none more than 0.03 eV lower.", "With r²SCAN, VASP also relaxed the states that are stable or nearly so in a larger supercell, of 252 atoms whose images lie 15.1 Å apart, and corrected them likewise. That changed their energies by +0.11 eV at +4, +0.05 eV at +3, 0.00 eV at +2, 0.00 eV at +1 and 0.00 eV at 0. DD-RSH-CAM wasn't run in that cell, and its energies at those charges are given the same changes. Any other charge takes the change of the nearest one that was repeated without a trapped carrier. Where its own hole is spread and not trapped, that state takes the change of the one without it.", "Its levels in DD-RSH-CAM aren't settled, since not every run finished soundly.", "Counting from the valence-band top, the study from r²SCAN's energies, in HSE06's gap of 3.8 eV, has (+4/0) at 0.83 eV. That puts (+4/0) 2.94 eV below HSE06's conduction-band bottom.", "These further numbers aren't settled. By DD-RSH-CAM's own states, at +4, +2, +1 and 0, the metastable (+1/0) lies 0.88 eV above the valence-band top, and (+4/0) lies 1.35 eV above the valence-band top."]}, "run_times": ["HSE06 single point, with a search for lower states, in our DFT code, 2 runs (112 atoms): 852 to 2,261 s each on 8 vCPUs (AMD EPYC).", "HSE06 relaxation, with a search for lower states, in our DFT code, 6 runs (112 atoms): 1,200 to 15,212 s each on 8 vCPUs (AMD EPYC, Intel Xeon).", "HSE06 band edges of the host in our DFT code (28 atoms): 61 s on 16 vCPUs (AMD EPYC).", "HSE06 relaxation of the host's own cell in our DFT code (28 atoms): 318 s on 8 vCPUs (AMD EPYC).", "HSE06 band edges of the host in our DFT code (28 atoms): 111 s on 8 vCPUs (AMD EPYC).", "DD-RSH-CAM single point, with a search for lower states, in our DFT code (112 atoms): 1,713 s on 8 vCPUs (AMD EPYC).", "DD-RSH-CAM relaxation, with a search for lower states, in our DFT code, 5 runs (112 atoms): 2,359 to 14,842 s each on 8 vCPUs (AMD EPYC, Intel Xeon).", "DD-RSH-CAM band edges of the host in our DFT code (28 atoms): 129 s on 16 vCPUs (AMD EPYC).", "DD-RSH-CAM relaxation of the host's own cell in our DFT code (28 atoms): 524 s on 8 vCPUs (AMD EPYC).", "DD-RSH-CAM band edges of the host in our DFT code (28 atoms): 783 s on 8 vCPUs (Intel Xeon).", "DD-RSH-CAM relaxation, with a search for lower states, in our DFT code, which ended unfinished: 21,605 s on 8 vCPUs (Intel Xeon).", "HSE06 single point of a reference in our DFT code, 2 runs (2 atoms): 30 s each on 8 vCPUs (AMD EPYC).", "r²SCAN single point, with a search for lower states, in our DFT code, 3 runs (112 atoms): 195 to 486 s each on 8 vCPUs (AMD EPYC, Intel Xeon).", "r²SCAN single point of a reference in our DFT code, 2 runs (2 atoms): 5 s each on 8 vCPUs (AMD EPYC)."]}